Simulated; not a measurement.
{"formula": "Sc3In3UTe8", "space_group": "R-3m", "property": "band gap", "method": {"name": "HSE06, without phonons or spin–orbit coupling", "program": "dft", "known_error": "In our tests HSE06 left no gap in two magnets that are measured to have one of about 1 eV or more."}, "notes": ["The calculation keeps the crystal's symmetry, so it could miss a gap that needs orbitals or charges to order, or atoms to pair.", "The remaining notes are on the crystal's structure and ground state.", "A partly filled 5f shell has several states in r²SCAN, and a calculation can end in one that is up to 0.1 eV per atom above the lowest, with another gap and another ranking of the magnetic orders. In our tests, r²SCAN's volumes for metals with moments on uranium ran from 4% too small to 7% too large.", "DFT can miss strong correlation in the 5f bands of uranium, so the real states at the Fermi level may be quite different.", "r²SCAN+rVV10 can give a metal moments that are too large, or that the real one lacks, and can choose the wrong order."], "caution": "The crystal's structure or ground state is in some doubt; see the notes after the results.", "structure": {"cell": {"a": 8.438, "c": 23.307}, "sites": [["Sc", "9d", 0.5, 0, 0.5], ["In", "9e", 0.5, 0, 0], ["U", "3b", 0, 0, 0.5], ["Te", "6c", 0, 0, 0.2381], ["Te", "18h", 0.1588, 0.8412, 0.0921]], "relaxed_in": "r²SCAN+rVV10", "starting_structure": "a calculated one from the Alexandria database"}, "values": {"band_gap_eV": 0.0}, "ground_state": {"method": "r²SCAN+rVV10", "program": "dft", "energy_above_hull_meV_per_atom": 54, "band_gap_eV": 0.0, "band_gap_with_spin_orbit_eV": 0.0, "magnetic_order": "ferromagnetic", "kind_of_order_is_decided_in_this_method": false}, "notes_on_the_results": {"notes": ["Neither spin has a gap at the Fermi level in HSE06.", "The remaining notes are on the crystal's structure and ground state.", "The ground state's moments on uranium are the spins alone, without the orbital moments that spin–orbit coupling brings. The real moments on uranium, and their order, may be quite different, and in many such metals they vanish.", "The magnetic order is undecided, since the states that were compared may fill their orbitals differently."]}, "run_times": {"this_property": ["HSE06 single point with band energies, with its SCF unconverged, 2 runs (15 atoms, 36 k-points, bands at 6 k-points, spin-polarised): 2.5 to 6.4 min each on 32 vCPUs (Intel Xeon).", "PBEsol+U single point, 3 runs (15 atoms, 9 k-points, spin-polarised): 25 s to 8.2 min each on 4 vCPUs (Intel Xeon), summing to 9.1 min.", "PBEsol+U search for the lowest filling of the orbitals (15 atoms, 9 k-points, spin-polarised, light settings): 1.9 min on 4 vCPUs (Intel Xeon).", "HSE06 single point with band energies (15 atoms, 36 k-points, bands at 6 k-points, spin-polarised): 53 min on 32 vCPUs (Intel Xeon).", "Together these used 34 vCPU-hours."]}}